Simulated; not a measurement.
{"formula": "BaAg2SiSe3S", "space_group": "Cm", "property": "electronic permittivity and Born charges", "method": {"name": "HSE06 perturbation theory, with the ions held, on the structure from r²SCAN+rVV10", "program": "dft", "known_error": "In our tests of HSE06 on 19 crystals without moments, the electronic permittivity was typically 2% from the measured one, and at worst 35% too low."}, "notes": ["The indices and the reflectance, at normal incidence, hold well below the gap and above the vibrations, and the polarisability is by Clausius and Mossotti's relation. A single permittivity is a mean over directions, and the single index and the reflectance follow from the mean electronic permittivity. The principal indices are listed lowest first, and the birefringence is their spread.", "Tensors have x along a and y in the plane of a and b, and a Born tensor is that of the atom at its site's listed position, with a row for each direction of the field. An element's sites are numbered in the structure's order.", "The structure's stability wasn't tested in HSE06.", "The remaining notes are on the crystal's structure and ground state.", "r²SCAN+rVV10 puts Cu's and Ag's filled d levels too high, so such a compound's gap is typically 0.6 to 1.1 eV too narrow, and can close."], "caution": "Some of these results are doubtful; see the notes after them.", "values": {"electronic_permittivity": 6.04, "refractive_index": 2.46, "principal_refractive_indices": [2.324, 2.515, 2.532], "birefringence": 0.208, "reflectance_below_the_gap": 0.178, "electronic_polarisability_Å3_per_formula_unit": 29.9, "electronic_permittivity_tensor": [[5.41, 0, 0.08], [0, 6.41, 0], [0.08, 0, 6.32]], "born_charges_e": [{"site": "Ag", "mean": 1.16, "tensor": [[0.6, 0.02, 0.01], [0.09, 1.44, -0.04], [0, 0.09, 1.44]]}, {"site": "Ba", "mean": 2.78, "tensor": [[2.96, 0, -0.06], [0, 2.72, 0], [-0.05, 0, 2.66]]}, {"site": "Si", "mean": 2.75, "tensor": [[3.01, 0, 0], [0, 2.64, 0], [-0.01, 0, 2.59]]}, {"site": "Se1", "mean": -1.94, "tensor": [[-1.75, 0, -0.38], [0, -1.65, 0], [-0.27, 0, -2.43]]}, {"site": "Se2", "mean": -1.9, "tensor": [[-1.74, -0.33, -0.05], [-0.23, -2.45, 0.04], [-0.05, -0.02, -1.51]]}, {"site": "S", "mean": -2.1, "tensor": [[-1.92, 0, 0.54], [0, -1.7, 0], [0.43, 0, -2.69]]}]}, "structure": {"cell": {"a": 8.171, "b": 9.932, "c": 6.347, "beta": 129.27}, "sites": [["Ag", "4b", 0, 0.2435, 0], ["Ba", "2a", 0.4861, 0, 0.4889], ["Si", "2a", -0.0059, 0, 0.513], ["Se", "2a", 0.6525, 0, 0.1233], ["Se", "4b", 0.1473, 0.1893, 0.5059], ["S", "2a", 0.0221, 0, 0.8692]], "relaxed_in": "r²SCAN+rVV10", "starting_structure": "a calculated one from the Open Quantum Materials Database"}, "ground_state": {"method": "r²SCAN+rVV10", "program": "dft", "energy_above_hull_meV_per_atom": 11, "magnetic_order": "none"}, "notes_on_the_results": {"notes": ["Those differ slightly, which adds to the error of any difference between the runs, and can by itself fail a check.", "The field's first k-mesh was too coarse, so HSE06's response is from a finer one.", "Where the gap without exact exchange is narrow or closed, as it is here, HSE06's electronic permittivity can be far off."]}, "run_times": {"this_property": ["HSE06 single point (8 atoms, 48 k-points): 33 s on 16 vCPUs (Intel Xeon).", "HSE06 DFPT permittivity and Born charges with their ground state (8 atoms, 48 k-points): 24 min on 16 vCPUs (Intel Xeon).", "r²SCAN DFPT permittivity and Born charges with their ground state (8 atoms, 48 k-points): 98 s on 16 vCPUs (Intel Xeon).", "r²SCAN DFPT permittivity and Born charges with their ground state (8 atoms, 5×5×5 k-mesh, further k-points of its own for the field's response): 36 s on 16 vCPUs (AMD EPYC).", "HSE06 DFPT permittivity and Born charges with their ground state (8 atoms, 200 k-points, further k-points of its own for the field's response): 6.0 min on 32 vCPUs (Intel Xeon).", "Together these used 10 vCPU-hours."]}}